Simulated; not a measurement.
{"formula": "Ba3Sr5Mo8O24", "space_group": "P222", "property": "electric field gradients and quadrupole couplings", "method": {"name": "r²SCAN+U (U = 2.7 eV on Mo)", "program": "dft", "known_error": "In our tests on 74 crystals, none a known magnet or with a U, 83 quadrupole couplings lay typically 10% from the measured ones, but small ones can be far off, and in four salts with nearly degenerate d orbitals Fe's Mössbauer splittings were mostly 1.6 to 3 times too large."}, "notes": ["The gradients are for atoms at rest. Vzz is the tensor's principal value of largest size. A coupling is the size of eQVzz/h, for the isotope's tabulated quadrupole moment Q (Stone, IAEA, INDC(NDS)-0833, 2021). A site's number counts its element's sites in the structure's order.", "The gradients are those of the magnetic state, whose order, uneven filling of the orbitals or slight distortion can give a site a gradient or an asymmetry that the structure's symmetry forbids. Where it makes a site's atoms differ, the largest is given. An NQR line leaves out the hyperfine field of that order, which would split it.", "The remaining notes are on the crystal's structure and ground state.", "The gap in r²SCAN+U may be too narrow, but a U on Mo or W can also open a gap in a crystal that is really a metal.", "r²SCAN+U can choose the wrong magnetic order, or give one to a crystal that really has none.", "With a U, an order of the d orbitals can distort a crystal far more than it really does."], "caution": "Some of these results are doubtful; see the notes after them.", "values": {"sites": {"Ba1": {"Vzz_1e21_V_per_m2": -2.57, "asymmetry": 0.23, "isotope": "137Ba", "quadrupole_coupling_size_MHz": 14.6, "highest_NQR_line_MHz": 7.38}, "Ba2": {"Vzz_1e21_V_per_m2": 5.67, "asymmetry": 0.83, "isotope": "137Ba", "quadrupole_coupling_size_MHz": 32.3, "highest_NQR_line_MHz": 17.9}, "Ba3": {"Vzz_1e21_V_per_m2": -0.81, "asymmetry": 0.19, "isotope": "137Ba", "quadrupole_coupling_size_MHz": 4.62, "highest_NQR_line_MHz": 2.32}, "Sr1": {"Vzz_1e21_V_per_m2": 5.23, "asymmetry": 0.49, "isotope": "87Sr", "quadrupole_coupling_size_MHz": 38.6, "highest_NQR_line_MHz": 6.31}, "Sr2": {"Vzz_1e21_V_per_m2": 4.45, "asymmetry": 0.69, "isotope": "87Sr", "quadrupole_coupling_size_MHz": 32.8, "highest_NQR_line_MHz": 5.25}, "Sr3": {"Vzz_1e21_V_per_m2": -1.84, "asymmetry": 0.25, "isotope": "87Sr", "quadrupole_coupling_size_MHz": 13.6, "highest_NQR_line_MHz": 2.25}, "Sr4": {"Vzz_1e21_V_per_m2": 3.9, "asymmetry": 0.4, "isotope": "87Sr", "quadrupole_coupling_size_MHz": 28.8, "highest_NQR_line_MHz": 4.73}, "Sr5": {"Vzz_1e21_V_per_m2": -2.3, "asymmetry": 0.58, "isotope": "87Sr", "quadrupole_coupling_size_MHz": 17.0, "highest_NQR_line_MHz": 2.75}, "Mo1": {"Vzz_1e21_V_per_m2": -7.13, "asymmetry": 0.42, "isotope": "95Mo", "quadrupole_coupling_size_MHz": 3.79, "highest_NQR_line_MHz": 1.1}, "Mo2": {"Vzz_1e21_V_per_m2": -7.35, "asymmetry": 0.36, "isotope": "95Mo", "quadrupole_coupling_size_MHz": 3.91, "highest_NQR_line_MHz": 1.14}, "O1": {"Vzz_1e21_V_per_m2": 2.77, "asymmetry": 0.22, "Vzz_axis": "along a (towards a neighbouring Mo)", "isotope": "17O", "quadrupole_coupling_size_MHz": 1.71, "highest_NQR_line_MHz": 0.509}, "O2": {"Vzz_1e21_V_per_m2": 4.9, "asymmetry": 0.63, "Vzz_axis": "along b (towards a neighbouring Mo)", "isotope": "17O", "quadrupole_coupling_size_MHz": 3.03, "highest_NQR_line_MHz": 0.852}, "O3": {"Vzz_1e21_V_per_m2": 4.82, "asymmetry": 0.73, "Vzz_axis": "along c (towards a neighbouring Mo)", "isotope": "17O", "quadrupole_coupling_size_MHz": 2.98, "highest_NQR_line_MHz": 0.825}, "O4": {"Vzz_1e21_V_per_m2": 4.97, "asymmetry": 0.76, "Vzz_axis": "along c (towards a neighbouring Mo)", "isotope": "17O", "quadrupole_coupling_size_MHz": 3.07, "highest_NQR_line_MHz": 0.846}, "O5": {"Vzz_1e21_V_per_m2": 4.9, "asymmetry": 0.85, "Vzz_axis": "along b (towards a neighbouring Mo)", "isotope": "17O", "quadrupole_coupling_size_MHz": 3.03, "highest_NQR_line_MHz": 0.821}, "O6": {"Vzz_1e21_V_per_m2": 2.77, "asymmetry": 0.2, "Vzz_axis": "along a (towards a neighbouring Mo)", "isotope": "17O", "quadrupole_coupling_size_MHz": 1.71, "highest_NQR_line_MHz": 0.51}}}, "structure": {"cell": {"a": 7.925, "b": 8.153, "c": 8.157}, "sites": [["Ba", "1a", 0, 0, 0], ["Ba", "1b", 0.5, 0, 0], ["Ba", "1c", 0, 0.5, 0], ["Sr", "1d", 0, 0, 0.5], ["Sr", "1e", 0.5, 0.5, 0], ["Sr", "1f", 0.5, 0, 0.5], ["Sr", "1g", 0, 0.5, 0.5], ["Sr", "1h", 0.5, 0.5, 0.5], ["Mo", "4u", 0.251, 0.2513, 0.2529], ["Mo", "4u", 0.2507, 0.2512, 0.747], ["O", "4u", 0.0003, 0.2632, 0.7501], ["O", "4u", 0.2382, 0.0045, 0.7313], ["O", "4u", 0.2433, 0.2653, 0.496], ["O", "4u", 0.2577, 0.2449, 0.0052], ["O", "4u", 0.2686, 0.4953, 0.7575], ["O", "4u", 0.4998, 0.2376, 0.2622]], "relaxed_in": "r²SCAN+U (U = 2.7 eV on Mo)", "starting_structure": "a guess, made by putting other elements into another crystal's structure, and relaxing or resizing it with learned potentials"}, "ground_state": {"method": "r²SCAN+U", "program": "dft", "energy_above_hull_meV_per_atom": 7, "magnetic_order": "antiferromagnetic"}, "notes_on_the_results": {"notes": ["By Löwdin's projections, O2's p orbital along the axis of Vzz holds 1.58 electrons, and the two across it 1.71 each on average; O4's p orbital along the axis of Vzz holds 1.59 electrons, and the two across it 1.71 each on average; O5's p orbital along the axis of Vzz holds 1.58 electrons, and the two across it 1.71 each on average. These counts move charge from anions to cations, so they compare only between sites with like neighbours, and to about 0.03 electron. In our tests an imbalance of under 0.2 electron followed the gradient poorly.", "Where the asymmetry is near 1, Vzz's sign and axis say little.", "The remaining notes are on the crystal's structure and ground state.", "The crystal's structure is within 0.1 Å of space group Pmmm.", "The crystal's relaxation began in space group P4/mmm with 40 atoms in the primitive cell, and didn't keep that symmetry.", "The electrons with a U may settle in several states, and this is the lowest that a search found in this cell."]}, "run_times": {"this_property": ["r²SCAN+U single point with electric field gradients (40 atoms, 96 k-points, spin-polarised): 2.3 min on 16 vCPUs (Intel Xeon).", "r²SCAN+U single point (40 atoms, 96 k-points, spin-polarised): 2.1 min on 16 vCPUs (AMD EPYC).", "Together these used 70 vCPU-minutes."]}}